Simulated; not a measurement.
{"formula": "SnSbO4", "space_group": "Cmmm", "property": "lattice thermal conductivity", "of": {"temperature_K": 600}, "method": {"name": "the phonons' Boltzmann equation with three-phonon, four-phonon and isotope scattering, and wave-like tunnelling between branches, on forces from r²SCAN", "program": "The DFT code, phono3py 4.13 and FourPhonon 1.3, with our own scripts for the force constants", "known_error": "In our test of r²SCAN near 300 K on 7 crystals with such strongly damped phonons, it was typically a factor of 1.4 from the measured value, and mostly too low. Our tests had no runs at half the displacements."}, "notes": ["The crystal is taken as perfectly ordered, and any mixing of its elements on one kind of site, as in a solid solution, would usually lower the conductivity, and greatly if their masses differ widely.", "The conductivity is a mean over directions, for the perfect lattice as it is at 0 K, whether or not that survives to this temperature.", "The force constants were fitted to the forces in 118 randomly displaced supercells, with Born charges found by perturbation theory with r²SCAN.", "The strongest bonds set the cubic forces' share, which says little of a loosely held atom.", "The carriers' medians are weighted by the heat that each mode carries, and that of the free path needn't be the product of the other two. These medians follow whichever modes still carry the heat, so more scattering can raise them.", "Branches are counted from the lowest at each wavevector.", "The phonons' mesh has 686 wavevectors, and a listed mode's share of the heat is that of all its equivalent wavevectors together. The modes nearest Γ also stand for the longer waves that the mesh misses, so their shares, and those of the lowest frequencies, depend on the mesh.", "Tunnelling between branches is in the conductivity, and is left out of the shares of the heat and of the medians.", "An element's sites are numbered in the order in which the structure lists them.", "Wavevectors q are in the reciprocal axes of the conventional cell.", "The values leave out spin–orbit coupling."], "caution": "Some of these results are doubtful; see the notes after them.", "values": {"conductivity_W_per_m_K": 3.9, "conductivity_by_axis_W_per_m_K": {"a": 3.4, "b": 3.4, "c": 4.9}, "isotopically_pure_conductivity_W_per_m_K": 3.9, "conductivity_in_100_nm_grains_W_per_m_K": 3.3, "conductivity_by_axis_within_one_100_nm_grain_W_per_m_K": {"a": 2.8, "b": 3.0, "c": 4.1}, "frequency_below_which_heat_is_carried_in_100_nm_grains_cm-1": {"50%": 105, "90%": 382}, "percent_of_heat_by_the_lowest_three_branches_in_100_nm_grains": 49, "lattice_thermal_diffusivity_mm2_per_s": 1.3, "isochoric_heat_capacity_MJ_per_m3_K": 3.03, "heat_carriers": {"median_free_path_nm": 5.6, "median_speed_km_per_s": 3.2, "median_lifetime_ps": 1.8, "percent_of_heat_capacity_that_carries_half_the_heat": 1.6}, "frequency_below_which_heat_is_carried_cm-1": {"50%": 78, "90%": 348}, "percent_of_heat_by_frequency_cm-1": {"0 to 50": 24, "50 to 100": 33, "100 to 150": 14, "150 to 200": 9, "200 to 250": 4, "250 to 300": 3, "300 to 350": 4, "350 to 400": 3, "400 to 450": 4, "over 450": 4}, "percent_of_heat_by_branch": {"1": 19, "2": 23, "3": 16, "4": 3, "5": 4, "6": 4, "7 to 36": 31}, "modes_that_carry_the_most_heat": [{"branch": 3, "at": "q = (0, 0, 1/7)", "equivalent_wavevectors": 2, "frequency_cm-1": 56, "speed_km_per_s": 7.6, "lifetime_ps": 12, "percent_of_heat": 3.4}, {"branch": 2, "at": "q = (0, 0, 1/7)", "equivalent_wavevectors": 2, "frequency_cm-1": 27, "speed_km_per_s": 3.5, "lifetime_ps": 51, "percent_of_heat": 3.2}, {"branch": 2, "at": "q = (1/7, 0, 0)", "equivalent_wavevectors": 2, "frequency_cm-1": 26, "speed_km_per_s": 3.5, "lifetime_ps": 52, "percent_of_heat": 2.9}, {"branch": 3, "at": "q = (1/7, 0, 1/7)", "equivalent_wavevectors": 4, "frequency_cm-1": 73, "speed_km_per_s": 6.8, "lifetime_ps": 5.4, "percent_of_heat": 2.1}, {"branch": 1, "at": "q = (0, 1/7, 1/7)", "equivalent_wavevectors": 4, "frequency_cm-1": 31, "speed_km_per_s": 3.1, "lifetime_ps": 25, "percent_of_heat": 2.0}, {"branch": 3, "at": "q = (1/7, 1/7, 1/7)", "equivalent_wavevectors": 8, "frequency_cm-1": 78, "speed_km_per_s": 6.2, "lifetime_ps": 3.5, "percent_of_heat": 1.9}, {"branch": 3, "at": "q = (1/7, 0, 0)", "equivalent_wavevectors": 2, "frequency_cm-1": 52, "speed_km_per_s": 7.1, "lifetime_ps": 7.1, "percent_of_heat": 1.7}, {"branch": 2, "at": "q = (1/7, 0, 1/7)", "equivalent_wavevectors": 4, "frequency_cm-1": 41, "speed_km_per_s": 3.8, "lifetime_ps": 14, "percent_of_heat": 1.7}], "heat_capacity_weighted_anharmonic_linewidth_percent_of_frequency": 6.2, "cubic_forces_at_classical_thermal_displacements_percent_of_harmonic": 20, "four_phonon_percent_of_heat_carrying_phonons_scattering": 13, "tunnelling_percent_of_conductivity": 21}, "structure": {"cell": {"a": 6.772, "b": 6.862, "c": 6.591}, "sites": [["Sn", "4k", 0, 0, 0.2468], ["Sb", "2b", 0.5, 0, 0], ["Sb", "2c", 0.5, 0, 0.5], ["O", "4i", 0, 0.2002, 0], ["O", "4j", 0, 0.1817, 0.5], ["O", "8o", 0.3045, 0, 0.2235]], "relaxed_in": "r²SCAN", "starting_structure": "a calculated one from the Alexandria database"}, "ground_state": {"method": "r²SCAN", "program": "dft", "energy_above_hull_meV_per_atom": 118, "magnetic_order": "none"}, "notes_on_the_results": {"notes": ["Each supercell was also run at half its displacements. The harmonic constants were fitted to the combination of both sets of forces in which the quartic ones cancel.", "The conductivity would be 14% higher without four-phonon scattering, and 1% lower in the relaxation-time approximation.", "Our own correction for the longest sound waves, which phono3py's mesh samples poorly, gives 10% of the conductivity.", "The grains' walls are taken to scatter every phonon. The conductivity in grains includes 0.81 W/(m K) of tunnelling, which was calculated again with the walls' scattering added to the modes' widths. The values by axis within one grain include tunnelling.", "Tunnelling isn't calculated again for the mean values without four-phonon scattering and with one isotope of each element, but is held at 0.81 W/(m K).", "By the fitted force constants, the lowest optical mode at Γ is 96 cm⁻¹, moving the atoms mostly along a, with 85% of its kinetic energy on Sb (69% on Sb2 and 17% on Sb1) and 12% on O; and the lowest mode of the waves that double the cell, at q = (1, 0, 1/2), is 19 cm⁻¹, moving the atoms mostly along b, with 59% of its kinetic energy on Sn and 37% on O (20% on O2 and 14% on O3). Under 40 cm⁻¹ the fit can be off by tens of cm⁻¹, and can hide a weak instability. A mode can be low because its atoms are heavy, so these shares needn't show which atom is held most loosely.", "At 600 K its phonons are strongly damped. Heat then also shifts their frequencies, which is left out, and can change the value by a third or more.", "In its harmonic spectrum, by frozen waves, a mode at Γ or on the zone's boundary is too soft, beside the calculation's noise, to be sure of its frequency or that it's real.", "The remaining notes are on the crystal's structure and ground state.", "At its size, the gap in r²SCAN is typically 20 to 40% too narrow, by our tests, and can be under half the real one."]}, "run_times": {"this_property": ["Drawing of randomly displaced supercells: 1 s on 4 vCPUs (AMD EPYC).", "r²SCAN single point, 98 runs: from 6 s (48 atoms, 12 k-points) to 36 s (60 atoms, 3×3×3 k-mesh) on 16 vCPUs, summing to 21 min.", "r²SCAN single point, 24 runs: from 15 s (36 atoms, 12 k-points) to 31 s (36 atoms, 16 k-points) on 4 vCPUs (Intel Xeon), summing to 8.9 min.", "r²SCAN DFPT permittivity and Born charges with their ground state (12 atoms, 150 k-points, 800-point k-mesh for the density and further k-points of its own for the field's response): 97 s on 16 vCPUs (Intel Xeon).", "r²SCAN single point, 118 runs: from 18 s (60 atoms, 2×2×2 k-mesh) to 2.5 min (60 atoms, 16 k-points) on 4 vCPUs (Intel Xeon), summing to 94 min.", "phono3py and FourPhonon, phonon Boltzmann transport with three-phonon scattering and randomly sampled four-phonon processes, after a fit of force constants to given forces (12 atoms, 686 three-phonon q-points): 4.8 min on 16 vCPUs (AMD EPYC).", "Together these used 14 vCPU-hours."]}}